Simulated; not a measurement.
{"material": "HfO2 with Al on 6.25% of the cation sites and V on 6.25% of the cation sites, stress-free", "wanted": "its permittivity, stiffness and piezoelectric constants", "series": ["HfO2 with 2 Al on cation sites and 2 X on cation sites, in a cell of 32 formula units, stress-free: the element X changes", "Fluorite oxides with 2 Al on cation sites and 2 V on cation sites, in a cell of 32 formula units, stress-free: the host changes", "HfO2 with n Al on cation sites and n V on cation sites, in a cell of 32 formula units, stress-free: the number n changes", "HfO2 with 2 X on cation sites and 2 V on cation sites, in a cell of 32 formula units, stress-free: the element X changes"], "method": "Plane-wave PAW DFT in our DFT code, at 0 K, in a neutral periodic cell of 32 formula units, Hf28Al2V2O64, with a smooth cutoff centred at 570 eV (510 in HSE06). Structures were searched with the learned potential PET-MAD, and relaxed on the forces of r²SCAN+rVV10. The cations are in one fixed quasi-random arrangement. The search for the tetragonal phase leans against forms in which Hf and Zr lose their eighth bond, so such a form can lie lower. The cell's edges are relaxed and its angles held, but for the monoclinic one. Values in r²SCAN, PBEsol, LDA and HSE06 are each relaxed again in that functional, on its own lattice. Gaps are between the last filled and the first empty level on four k-points that include Γ, after a search for lower electronic states. Optical permittivities and Born charges are by perturbation theory, on k-points that our DFT code refines. The ions' harmonic response, the stiffness and the Berry phases are by finite differences on the k-point (¼, ¼, ¼), and in HSE06 on those four points.", "definitions": "Permittivities are relative and at fixed strain, stiffnesses are at fixed field, and piezoelectric constants are the proper ones. All are those of one domain, with no part from moving walls, hopping defects or a change of phase. Axes 1, 2 and 3 are x, y and z, which lie along or near each cell's a, b and c. In the polar phase a is the long axis, and c points along the polarisation as counted from the fluorite structure. The tetragonal phase has a cell like the fluorite's, and its fourfold axis is that of its largest shift, which is usually a. d33f is along c, with the plane across it clamped. A mean is a third of the trace. The effective polar frequency is that at which one vibration with all the Born charges' strength would give the ions' part of the permittivity. The shifts are means along axis 3, for a field or a strain along it, and linearity is tested only there. Coordinations are Hoppe's effective ones.", "known_errors": ["Mean errors of r²SCAN+rVV10 against measurements at room temperature, with marks that were set beforehand: monoclinic and polar fluorites' static permittivity, 17% on 4 values (mark 25%); bulk yttria-stabilised zirconia's static permittivity, 21% on 4 values (mark 20%) and 44% on 1 change with doping, which misses; doped tetragonal and cubic films' static permittivity, 41% on 6 values (mark 25%), which misses; yttria-stabilised zirconia's optical permittivity, 9% on 1 value (mark 10%).", "For HfO2 and its alloys alone, the sizes were off by these amounts: static permittivity −31 to +145% (8 values).", "For ZrO2 and its alloys alone, the sizes were off by these amounts: static permittivity −11 to +27% (6 values); optical permittivity +9% (1 value).", "Laboratories differ by up to about half on these permittivities. Stiffnesses, piezoelectric constants, strained films and uncompensated vacancies weren't checked against measurements.", "Against denser k-meshes, in one or two doped cells, the semilocal permittivities, stiffnesses and e33 moved by 0.2% at most, and the shears' e by under 2%, but the one k-point splits tetragonal HfO2's two equal principal values by up to 6%.", "In 16 polar cells VASP, along our DFT code's patterns of shifts, differed on average by 2.9% in the ions' part of ε33, 3.7% in e33 and 0.6% in C33.", "In 3 doped hafnias, the standard deviation between two or three quasi-random arrangements was 0 to 2% in the monoclinic phase's mean static permittivity, 1 to 5% in the polar one's, 18 to 39% in the tetragonal one's and 7 to 43% in e33.", "In 5 doped zirconias, the standard deviation between two or three quasi-random arrangements was 0 to 1% in the monoclinic phase's mean static permittivity, 1 to 10% in the polar one's, 2 to 7% in the tetragonal one's and 3 to 32% in e33."], "doubts": ["Some of these results are doubtful; see the notes after them."], "phases": {"polar orthorhombic (Pca2₁)": {"mean_static_permittivity": {"r²SCAN+rVV10": 28.1, "r²SCAN": 30.1, "PBEsol": 29.7, "LDA": 25.3, "HSE06": 31.6}, "static_permittivity_11_22_33": {"r²SCAN+rVV10": [20.0, 30.1, 34.1], "r²SCAN": [20.3, 32.7, 37.2], "PBEsol": [21.5, 32.2, 35.5], "LDA": [22.0, 27.9, 26.1], "HSE06": [19.9, 34.7, 40.2]}, "mean_optical_permittivity": {"r²SCAN+rVV10": 4.86, "r²SCAN": 4.81, "PBEsol": 5.3, "LDA": 5.44, "HSE06": 4.45}, "e33_C_per_m2": {"r²SCAN+rVV10": -1.79, "r²SCAN": -2.11, "PBEsol": -1.68, "LDA": -1.78, "HSE06": -2.45}, "e31_C_per_m2": {"r²SCAN+rVV10": -2.68, "r²SCAN": -3.5, "PBEsol": -2.47, "LDA": -2.27, "HSE06": -4.13}, "e32_C_per_m2": {"r²SCAN+rVV10": -1.55, "r²SCAN": -1.66, "PBEsol": -1.48, "LDA": -1.73, "HSE06": -1.72}, "e15_C_per_m2": {"r²SCAN+rVV10": -0.55, "r²SCAN": -0.66, "PBEsol": -0.53, "LDA": -0.26, "HSE06": -0.72}, "e24_C_per_m2": {"r²SCAN+rVV10": 0.78, "r²SCAN": 0.74, "PBEsol": 0.82, "LDA": 0.88, "HSE06": 0.6}, "d33_pm_per_V": {"r²SCAN+rVV10": -3.0, "r²SCAN": -6.3, "PBEsol": -2.8, "LDA": -2.6, "HSE06": -12.0}, "d31_pm_per_V": {"r²SCAN+rVV10": -9.5, "r²SCAN": -20.3, "PBEsol": -8.7, "LDA": -5.4, "HSE06": -38.0}, "d32_pm_per_V": {"r²SCAN+rVV10": -0.3, "r²SCAN": 1.6, "PBEsol": -0.5, "LDA": -1.6, "HSE06": 5.3}, "d15_pm_per_V": {"r²SCAN+rVV10": -13.8, "r²SCAN": -30.2, "PBEsol": -15.0, "LDA": -3.2, "HSE06": -50.8}, "d24_pm_per_V": {"r²SCAN+rVV10": 9.3, "r²SCAN": 9.6, "PBEsol": 10.6, "LDA": 10.6, "HSE06": 8.6}, "d33f_pm_per_V": {"r²SCAN+rVV10": -4.75, "r²SCAN": -7.06, "PBEsol": -4.64, "LDA": -4.58, "HSE06": -9.12}, "C11_C22_C33_GPa": {"r²SCAN+rVV10": [263, 385, 377], "r²SCAN": [207, 371, 356], "PBEsol": [257, 365, 358], "LDA": [337, 392, 389], "HSE06": [154, 360, 341]}, "C23_C13_C12_GPa": {"r²SCAN+rVV10": [130, 67, 113], "r²SCAN": [123, 42, 97], "PBEsol": [124, 70, 110], "LDA": [132, 100, 136], "HSE06": [115, 17, 83]}, "C44_C55_C66_GPa": {"r²SCAN+rVV10": [82, 42, 90], "r²SCAN": [81, 26, 76], "PBEsol": [76, 37, 84], "LDA": [83, 76, 117], "HSE06": [80, 18, 63]}, "Hill_bulk_and_shear_moduli_GPa": {"r²SCAN+rVV10": [175, 83], "r²SCAN": [144, 68], "PBEsol": [170, 77], "LDA": [205, 102], "HSE06": [117, 57]}, "gap_eV": {"r²SCAN+rVV10": 2.17, "r²SCAN": 2.24, "PBEsol": 1.92, "LDA": 1.66, "HSE06": 3.64}, "lattice_constants_A": {"r²SCAN+rVV10": [5.29, 4.962, 5.027], "r²SCAN": [5.326, 4.97, 5.045], "PBEsol": [5.285, 4.964, 5.026], "LDA": [5.182, 4.922, 4.97], "HSE06": [5.338, 4.971, 5.052]}, "what_explains_them_in_r²SCAN+rVV10": {"volume_per_cation_site_A3": 32.99, "density_g_per_cm3": 9.717, "by_element": {"Al": {"coordination": 5.6, "bond_A": 1.941, "bader_charge_e": 2.6, "mean_born_charge_e": 3.49, "shift_against_O_pm_per_MV_per_cm": 1.02, "shift_against_O_pm_per_percent_of_strain": 0.01}, "Hf": {"coordination": 6.3, "bond_A": 2.111, "bader_charge_e": 2.73, "mean_born_charge_e": 5.23, "shift_against_O_pm_per_MV_per_cm": 1.23, "shift_against_O_pm_per_percent_of_strain": -1.49}, "V": {"coordination": 5.0, "bond_A": 1.846, "bader_charge_e": 2.37, "mean_born_charge_e": 5.64, "shift_against_O_pm_per_MV_per_cm": 1.07, "shift_against_O_pm_per_percent_of_strain": 0.04}, "O": {"coordination": 3.1, "bond_A": 2.071, "bader_charge_e": -1.35, "mean_born_charge_e": -2.57}}, "largest_shear_stress_that_the_held_shape_leaves_GPa": 1.2, "anions'_mean_polar_shift_A": 0.195, "effective_polar_frequency_per_cm": 269, "ions'_part_of_the_permittivity_33": {"linear": 29.2, "between fields of ±1 MV/cm": 29.4}, "with_the_ions_clamped": {"e33_C_per_m2": 0.5, "C33_GPa": 462}, "ions'_part_of_e33_C_per_m2": {"linear": -2.3, "between strains of ±0.5%": -2.32}}}, "tetragonal (P4₂/nmc)": {"mean_static_permittivity": {"r²SCAN+rVV10": 30.4, "r²SCAN": 31.6, "PBEsol": 33.9, "LDA": 31.7, "HSE06": 29.8}, "static_permittivity's_principal_values": {"r²SCAN+rVV10": [19.1, 34.6, 37.5], "r²SCAN": [19.6, 36.5, 38.8], "PBEsol": [20.5, 39.1, 42.2], "LDA": [19.4, 36.3, 39.3], "HSE06": [19.6, 33.8, 36.0]}, "mean_optical_permittivity": {"r²SCAN+rVV10": 4.76, "r²SCAN": 4.72, "PBEsol": 5.17, "LDA": 5.21, "HSE06": 4.41}, "Hill_bulk_and_shear_moduli_GPa": {"r²SCAN+rVV10": [206, 60]}, "gap_eV": {"r²SCAN+rVV10": 2.76, "r²SCAN": 2.76, "PBEsol": 2.45, "LDA": 2.42, "HSE06": 4.16}, "lattice_constants_A": {"r²SCAN+rVV10": [5.183, 5.047, 5.028], "r²SCAN": [5.207, 5.06, 5.038], "PBEsol": [5.178, 5.05, 5.027], "LDA": [5.119, 5.007, 4.985], "HSE06": [5.205, 5.062, 5.04]}, "share_of_Hf_and_Zr_with_eight_bonds_of_those_that_vacancies_allow": {"r²SCAN+rVV10": 0.57, "r²SCAN": 0.57, "PBEsol": 0.57, "LDA": 0.61, "HSE06": 0.57}, "what_explains_them_in_r²SCAN+rVV10": {"volume_per_cation_site_A3": 32.88, "density_g_per_cm3": 9.749, "by_element": {"Al": {"coordination": 4.9, "bond_A": 1.869, "bader_charge_e": 2.59, "mean_born_charge_e": 3.21, "shift_against_O_pm_per_MV_per_cm": 0.84}, "Hf": {"coordination": 6.6, "bond_A": 2.128, "bader_charge_e": 2.74, "mean_born_charge_e": 5.25, "shift_against_O_pm_per_MV_per_cm": 1.38}, "V": {"coordination": 4.0, "bond_A": 1.734, "bader_charge_e": 2.32, "mean_born_charge_e": 4.69, "shift_against_O_pm_per_MV_per_cm": 0.34}, "O": {"coordination": 2.9, "bond_A": 2.058, "bader_charge_e": -1.35, "mean_born_charge_e": -2.54}}, "largest_shear_stress_that_the_held_shape_leaves_GPa": 1.0, "anions'_mean_tetragonal_shift_along_a_b_c_A": [0.31, 0.05, 0.02], "effective_polar_frequency_per_cm": 250, "ions'_part_of_the_permittivity_33": {"linear": 32.4, "between fields of ±1 MV/cm": 32.4}}}, "monoclinic (P2₁/c)": {"mean_static_permittivity": {"r²SCAN+rVV10": 20.0, "r²SCAN": 20.2, "PBEsol": 21.6, "LDA": 24.5, "HSE06": 19.5}, "static_permittivity's_principal_values": {"r²SCAN+rVV10": [15.2, 22.0, 22.8], "r²SCAN": [15.5, 22.0, 23.2], "PBEsol": [16.1, 24.1, 24.8], "LDA": [16.0, 24.2, 33.3], "HSE06": [15.0, 21.1, 22.4]}, "mean_optical_permittivity": {"r²SCAN+rVV10": 4.75, "r²SCAN": 4.7, "PBEsol": 5.18, "LDA": 5.32, "HSE06": 4.35}, "Hill_bulk_and_shear_moduli_GPa": {"r²SCAN+rVV10": [198, 90]}, "gap_eV": {"r²SCAN+rVV10": 2.12, "r²SCAN": 2.16, "PBEsol": 1.84, "LDA": 1.6, "HSE06": 3.54}, "lattice_constants_A": {"r²SCAN+rVV10": [5.297, 5.065, 5.099], "r²SCAN": [5.322, 5.084, 5.104], "PBEsol": [5.289, 5.063, 5.107], "LDA": [5.205, 5.006, 5.078], "HSE06": [5.326, 5.093, 5.103]}, "what_explains_them_in_r²SCAN+rVV10": {"angles_deg": [90.0, 90.0, 98.6], "volume_per_cation_site_A3": 33.83, "density_g_per_cm3": 9.477, "by_element": {"Al": {"coordination": 4.8, "bond_A": 1.882, "bader_charge_e": 2.59, "mean_born_charge_e": 3.38, "shift_against_O_pm_per_MV_per_cm": 0.67}, "Hf": {"coordination": 6.5, "bond_A": 2.114, "bader_charge_e": 2.72, "mean_born_charge_e": 5.18, "shift_against_O_pm_per_MV_per_cm": 0.6}, "V": {"coordination": 4.5, "bond_A": 1.821, "bader_charge_e": 2.37, "mean_born_charge_e": 5.6, "shift_against_O_pm_per_MV_per_cm": 0.91}, "O": {"coordination": 3.1, "bond_A": 2.07, "bader_charge_e": -1.35, "mean_born_charge_e": -2.55}}, "effective_polar_frequency_per_cm": 327, "ions'_part_of_the_permittivity_33": {"linear": 16.9, "between fields of ±1 MV/cm": 17.0}}}}, "changes": {"from": "HfO2, stress-free", "the polar phase's mean static permittivity": {"r²SCAN+rVV10": 7.2, "r²SCAN": 8.5, "PBEsol": 7.4, "LDA": 4.2, "HSE06": 10.8, "methods_agree_on_the_sign": "yes"}, "the polar phase's e33, in C/m²": {"r²SCAN+rVV10": -0.39, "r²SCAN": -0.84, "PBEsol": -0.34, "LDA": -0.31, "HSE06": -1.15, "methods_agree_on_the_sign": "yes"}, "the polar phase's d33 with its plane clamped, in pm/V": {"r²SCAN+rVV10": -1.33, "r²SCAN": -3.96, "PBEsol": -1.22, "LDA": -0.94, "HSE06": -6.01, "methods_agree_on_the_sign": "yes"}, "the tetragonal phase's mean static permittivity": {"r²SCAN+rVV10": -49.2, "r²SCAN": -90.5, "PBEsol": -51.5, "LDA": -24.5, "HSE06": -51.5, "methods_agree_on_the_sign": "yes"}, "the monoclinic phase's mean static permittivity": {"r²SCAN+rVV10": 2.7, "r²SCAN": 2.6, "PBEsol": 3.4, "LDA": 7.0, "HSE06": 2.5, "methods_agree_on_the_sign": "yes"}}, "r²SCAN+rVV10_structure_of_the_polar_phase": {"cell_A": [[10.58, 0.0, 0.0], [0.0, 9.923, 0.0], [0.0, 0.0, 10.055]], "fractional_positions": {"Al": "0.9673 0.9996 0.9866; 0.4523 0.5064 0.4954", "Hf": "0.9794 0.9875 0.5036; 0.0176 0.7648 0.7584; 0.0187 0.7661 0.2475; 0.9885 0.4933 0.9933; 0.9927 0.4950 0.4963; 0.0109 0.2547 0.7460; 0.0138 0.2458 0.2369; 0.7607 0.9893 0.7510; 0.7705 0.9959 0.2460; 0.7374 0.7588 0.0002; 0.7296 0.7547 0.4998; 0.7753 0.5023 0.2449; 0.7338 0.2604 0.0063; 0.7359 0.2644 0.5064; 0.4956 0.9942 0.9945; 0.4888 0.9975 0.5075; 0.5043 0.7384 0.7357; 0.5174 0.7560 0.2531; 0.4852 0.4837 0.0222; 0.5162 0.2631 0.7589; 0.2661 0.9907 0.7556; 0.2717 0.9924 0.2436; 0.2399 0.7535 0.0023; 0.2328 0.7628 0.5033; 0.2718 0.4888 0.7559; 0.2593 0.4906 0.2582; 0.2239 0.2407 0.9946; 0.2270 0.2523 0.4951", "V": "0.7828 0.5005 0.7382; 0.5326 0.2560 0.2629", "O": "0.8589 0.8562 0.8733; 0.8821 0.8513 0.6260; 0.8605 0.8565 0.3734; 0.9016 0.8684 0.1174; 0.9341 0.5890 0.8156; 0.8194 0.5880 0.5827; 0.9337 0.6003 0.3272; 0.8270 0.5964 0.0713; 0.8490 0.3672 0.8637; 0.8993 0.3592 0.6170; 0.8504 0.3657 0.3732; 0.8938 0.3584 0.1170; 0.9256 0.0931 0.8285; 0.8167 0.0947 0.5807; 0.9300 0.0945 0.3320; 0.8267 0.0969 0.0761; 0.6078 0.8636 0.8701; 0.6323 0.8867 0.6236; 0.6127 0.8985 0.3740; 0.6479 0.8925 0.1207; 0.6928 0.6218 0.8139; 0.5664 0.6401 0.5661; 0.6830 0.6567 0.3255; 0.5785 0.6505 0.0805; 0.5971 0.3728 0.9041; 0.6724 0.3859 0.6660; 0.5788 0.3723 0.3973; 0.6452 0.3880 0.1464; 0.6691 0.1340 0.8520; 0.5764 0.1581 0.5881; 0.6855 0.1637 0.3267; 0.5737 0.1544 0.1020; 0.3600 0.8573 0.8768; 0.3867 0.8633 0.6271; 0.3659 0.8720 0.3773; 0.4035 0.8608 0.1240; 0.4329 0.5917 0.8458; 0.3270 0.6107 0.5938; 0.4283 0.6011 0.3347; 0.3221 0.5884 0.0865; 0.3562 0.3548 0.8944; 0.4150 0.3859 0.6420; 0.3345 0.3934 0.4133; 0.4107 0.3510 0.1700; 0.4287 0.0940 0.8260; 0.3232 0.0987 0.5771; 0.4412 0.1285 0.3327; 0.3276 0.0907 0.0708; 0.1027 0.8978 0.8947; 0.1345 0.8953 0.6342; 0.1121 0.8972 0.3817; 0.1606 0.8715 0.1427; 0.1794 0.6559 0.8289; 0.0695 0.6616 0.5784; 0.1784 0.6538 0.3376; 0.0735 0.6489 0.0795; 0.1073 0.3868 0.8718; 0.1463 0.3939 0.6231; 0.0980 0.3837 0.3673; 0.1451 0.3798 0.1217; 0.1780 0.1573 0.8157; 0.0650 0.1547 0.5721; 0.1861 0.1580 0.3164; 0.0673 0.1314 0.0693"}}, "notes_on_the_results": {"doubts": ["In HSE06 the polar cell lies 26% of the way from the pure phase to the monoclinic phase, so its piezoelectric constants can be far from an undistorted one's.", "The polar phase's softest strain has a modulus of 39 GPa in r²SCAN+rVV10, 21 GPa in r²SCAN, 35 GPa in PBEsol, 75 GPa in LDA and 13 GPa in HSE06, so the constants d that involve it are uncertain.", "In every method the tetragonal cell has distorted with the cell's own period, and only 57 to 61% of the Hf and Zr that could have eight bonds keep them. That can halve its permittivity."]}, "run_times": ["one phase's search with PET-MAD, and its r²SCAN+rVV10 relaxations in our DFT code, 6 runs (96 atoms): 224 to 668 s each on 8 vCPUs (AMD EPYC, Intel Xeon).", "r²SCAN+rVV10 relaxations and responses to fields and strains, for 3 phases, in our DFT code (96 atoms): 5,132 s on 16 vCPUs (AMD EPYC).", "the phases relaxed again in r²SCAN, in our DFT code, with steps from PET-MAD (96 atoms): 300 s on 8 vCPUs (AMD EPYC).", "r²SCAN relaxations and responses to fields and strains, for 3 phases, in our DFT code (96 atoms): 2,736 s on 16 vCPUs (AMD EPYC).", "the phases relaxed again in PBEsol, in our DFT code, with steps from PET-MAD (96 atoms): 143 s on 8 vCPUs (Intel Xeon).", "PBEsol relaxations and responses to fields and strains, for 3 phases, in our DFT code (96 atoms): 2,497 s on 16 vCPUs (AMD EPYC).", "the phases relaxed again in LDA, in our DFT code, with steps from PET-MAD (96 atoms): 311 s on 8 vCPUs (AMD EPYC).", "LDA relaxations and responses to fields and strains, for 3 phases, in our DFT code (96 atoms): 1,146 s on 16 vCPUs (AMD EPYC).", "HSE06 relaxations and responses to fields and strains, for 3 phases, in our DFT code (96 atoms): 544 s on one H100."]}